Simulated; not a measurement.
{"formula": "Ag2SiSe3", "space_group": "P2_1/c", "property": "point defect", "of": {"defect": "As on Se's site", "site": ["Se", "4e", 0.3448, 0.1772, 0.0239]}, "method": {"name": "HSE06 supercell at one k-point, with the atoms held where r²SCAN left them after a search in PBEsol, and corrected for its size", "program": "VASP 6.6.1, with our DFT code for the band gap and the permittivities, and pydefect 0.10.1 for the correction"}, "notes": ["Only the nearest neighbours are listed, so longer bonds may be left out.", "The remaining notes are on the crystal's structure and ground state.", "r²SCAN puts Cu's and Ag's filled d levels too high, so such a compound's gap is typically 0.6 to 1.1 eV too narrow, and can close."], "structure": {"cell": {"a": 6.865, "b": 6.967, "c": 13.838, "beta": 117.86}, "sites": [["Ag", "4e", 0.013, 0.1344, 0.3654], ["Ag", "4e", 0.266, 0.5412, 0.7605], ["Si", "4e", 0.341, 0.6551, 0.4993], ["Se", "4e", 0.0387, 0.7473, 0.8476], ["Se", "4e", 0.3448, 0.1772, 0.0239], ["Se", "4e", 0.3874, 0.6964, 0.1523]], "relaxed_in": "r²SCAN", "starting_structure": "a guess, made by putting other elements into another crystal's structure, and relaxing or resizing it with learned potentials"}, "values": {"host_band_gap_eV": 1.68, "stable_charges": [0, -1], "transition_levels": [{"charges": "0/-1", "above_valence_band_eV": 0.68, "below_conduction_band_eV": 1.0}]}, "ground_state": {"method": "r²SCAN", "program": "our DFT code", "energy_above_hull_meV_per_atom": 18, "magnetic_order": "none"}, "notes_on_the_results": {"notes": ["Charges from +1 to −1 were calculated, in a supercell of 48 atoms whose images lie 9.8 Å apart. There, at one mean-value k-point, away from Γ, VASP relaxed ten defect structures with PBEsol, and then, with r²SCAN, the best at each charge that the defect held. A relaxation stops, often at its first step in the second functional, once it is predicted to gain under 4 meV more in the first or 8 meV in the second, and that gain is counted. One that runs out of steps may have up to 50 meV left. The size correction (after Kumagai and Oba) uses a static permittivity of 10.3 to 12.2 by axis. Of three sites it is on the one that is lowest at a charge of −1, by 0.03 and 0.34 eV in PBEsol. Its other charges were started only there, and on another site its levels may differ.", "VASP then ran HSE06 on three of the defect's structures and on the perfect cell, with the atoms held. Those are the states that were stable in r²SCAN or might become so, and the hybrid hasn't tested any other charge. The valence-band top is the perfect cell's highest level, moved by r²SCAN's step from its k-point to the true top, and the gap of 1.7 eV is HSE06's by our DFT code.", "As the Fermi level rises through the gap, the defect's charge goes from 0 to −1. (0/−1) lies 0.68 eV above the valence-band top and 1.00 eV below the conduction-band bottom. No positive state was found to be stable in the gap.", "Counting from the valence-band top, the study from r²SCAN's energies, in the same gap, has (0/−1) at 0.72 eV.", "At a charge of −1, it has 2 Si at 2.32 Å and 1 Ag at 2.53 Å, where Se had 2 Si at 2.33 Å and 1 Ag at 2.66 Å. At a charge of 0, with one unpaired electron and 50% of the atoms' spin on one As, it has 2 Si at 2.35 Å and 1 Ag at 2.56 Å, where Se had 2 Si at 2.33 Å and 1 Ag at 2.66 Å.", "The remaining notes are on the crystal's structure and ground state.", "An estimate puts this formula's other structure higher. It rests on a stored DFT result in our DFT code's r²SCAN+rVV10, shifted by a fit to the scale of our DFT code's r²SCAN. Only the shift depends on a structure that a learned potential relaxed."], "on_the_method": {"known_error": "Only two deep acceptors' levels were checked, which were 0.06 and 0.13 eV deeper than measured."}}, "run_times": {"this_property": ["Our DFT code, r²SCAN single point (24 atoms, 18 k-points): 22 s on 4 vCPUs (AMD EPYC).", "Our DFT code, HSE06 single point with band energies (24 atoms, 36 k-points, bands at 3 k-points): 8.3 min on 32 vCPUs (AMD EPYC).", "Our DFT code, r²SCAN single point with band energies (24 atoms, 36 k-points, bands at 4 k-points): 13 s on 16 vCPUs (AMD EPYC).", "Our DFT code, r²SCAN DFPT Γ-point phonons, permittivity and Born charges with their ground state (24 atoms, 48 k-points, further k-points of its own for the field's response): 8.9 min on 16 vCPUs (AMD EPYC).", "pydefect, finite-size charge corrections, 14 runs: 2 to 4 s each on 4 vCPUs, summing to 36 s.", "Its runs, timed or not, include those on the perfect crystal, and the semilocal search for the defect's structures."]}}